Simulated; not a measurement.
{"formula": "Sr2Au5Zn2", "space_group": "P4/mmm", "property": "relaxed structure and formation energy", "method": {"name": "r²SCAN", "program": "our DFT code", "known_error": "On alloys and other crystals with few anions or none in our tests, it missed measured formation enthalpies by 0.05 eV per atom and volumes by 1.5% on average. Its competing phases and elements may have used any of our builds. Put on one zero, their energies agreed within 0.13 meV per atom in nine of ten, but about one magnetic run in fifty ended in another state."}, "notes": ["A learned potential took the relaxation's first steps, and DFT finished it. No distortion of lower symmetry was looked for, except any that an order of spins or orbitals brings, so the crystal may be unstable against one.", "The values with spin–orbit coupling rest on a further run, with no atom moved. All the others leave it out. In our tests on six compounds, our DFT code and VASP differed by 0.01 eV per atom on average in the coupling's effect on the formation energy.", "The hull is built from a list of measured and predicted phases of these elements, in the same method. Most of those were relaxed by a learned potential and then loosely by DFT, which in a few left the potential's cell as it was.", "In our tests the cohesive energies of 22 transition metals missed by 0.4 eV per atom on average, and a compound carries its elements' errors in proportion.", "The states at the Fermi level are averaged over about 0.1 eV.", "A label such as Sr1 counts that element's sites, in the structure's order.", "The formation energy is relative to fcc Sr (ferromagnetic in r²SCAN, unlike the real metal; the moments lower that metal by about 8 meV per Sr atom), fcc Au and hcp Zn.", "Our list of phases has no other structure of this formula, so none was compared."], "structure": {"cell": {"a": 4.648, "c": 9.004}, "sites": [["Sr", "1a", 0, 0, 0], ["Sr", "1b", 0, 0, 0.5], ["Au", "1c", 0.5, 0.5, 0], ["Au", "4i", 0, 0.5, 0.2343], ["Zn", "2h", 0.5, 0.5, 0.3598]], "relaxed_in": "r²SCAN", "before_relaxation": {"source": "a calculated one from the Alexandria database", "space_group": "P4/mmm", "cell": {"a": 4.649, "c": 9.28}, "sites": [["Sr", "1a", 0, 0, 0], ["Sr", "1b", 0, 0, 0.5], ["Au", "1c", 0.5, 0.5, 0], ["Au", "4i", 0, 0.5, 0.2339], ["Zn", "2h", 0.5, 0.5, 0.3628]]}}, "values": {"formation_energy_eV_per_atom": -0.532, "energy_above_hull_meV_per_atom": 106, "cohesive_energy_eV_per_atom": 3.16, "band_gap_eV": 0.0, "states_at_fermi_level_per_eV_per_atom": 0.27, "unenhanced_sommerfeld_coefficient_mJ_per_K2_per_mol_of_atoms": 0.64, "density_g_per_cm3": 11.02, "volume_Å3_per_atom": 21.61, "magnetic_order": "none", "formation_energy_with_spin_orbit_eV_per_atom": -0.515, "band_gap_with_spin_orbit_eV": 0.0, "states_at_fermi_level_with_spin_orbit_per_eV_per_atom": 0.29, "dimensions_of_bonding": 3, "is_polar": false, "nearest_neighbours_Å": {"Zn–Zn": 2.52, "Au–Zn": 2.58, "Au–Au": 3.14, "Sr–Au": 3.14}, "neighbours": {"Sr1": "12 Au (8 at 3.14 and 4 at 3.29 Å) [cuboctahedron]", "Sr2": "8 Au at 3.34 Å and 8 Zn at 3.52 Å", "Au1": "8 Au at 3.14 Å, 2 Zn at 3.24 Å and 4 Sr at 3.29 Å", "Au2": "2 Zn at 2.58 Å (128° apart), 4 Sr (2 at 3.14 and 2 at 3.34 Å) and 6 Au (2 at 3.14 and 4 at 3.29 Å)", "Zn": "1 Zn at 2.52 Å, 5 Au (4 at 2.58 and 1 at 3.24 Å) and 4 Sr at 3.52 Å"}, "lowest_mixture_of_other_formulas": [{"formula": "Sr2Au6Zn3", "space_group": "R-3c", "share_of_atoms": 0.611, "formation_energy_eV_per_atom": -0.593, "structure_is_from": "the Materials Project"}, {"formula": "SrAu2", "space_group": "Imma", "share_of_atoms": 0.25, "formation_energy_eV_per_atom": -0.793, "structure_is_from": "the Materials Project"}, {"formula": "SrAu2Zn2", "space_group": "I4/mmm", "share_of_atoms": 0.139, "formation_energy_eV_per_atom": -0.558, "structure_is_from": "OQMD"}], "energy_above_that_mixture_meV_per_atom": 106}, "notes_on_the_results": {"notes": ["No lower state came from starting with parallel spins."]}, "run_times": {"relaxation_and_ground_state": ["The learned potential PET-MAD, first guess at the structure, which DFT may not use (9 atoms): 14 s on 4 vCPUs (AMD EPYC).", "Our DFT code, r²SCAN single point, 5 runs (9 atoms): from 15 s (192 k-points, light settings) to 25 s (192 k-points, spin-polarised, light settings) on 4 vCPUs, summing to 88 s.", "Our DFT code, r²SCAN relaxation (9 atoms, 192 k-points, 4 steps): 9 s on 4 vCPUs (AMD EPYC).", "Our DFT code, r²SCAN relaxation (9 atoms, 486 k-points, 6 steps): 18 s on 16 vCPUs (Intel Xeon).", "Our DFT code, r²SCAN single point with band energies (9 atoms, 216 k-points, bands at 121 k-points): 10 s on 16 vCPUs (AMD EPYC).", "Our DFT code, r²SCAN single point with density of states (9 atoms, 128 k-points, 1,024-point k-mesh for the density of states): 15 s on 4 vCPUs (AMD EPYC).", "Our DFT code, r²SCAN+SOC single point with density of states (9 atoms, 128 k-points, 1,024-point k-mesh for the density of states): 17 s on 16 vCPUs (AMD EPYC).", "Together these used 20 vCPU-minutes."]}}